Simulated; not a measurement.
{"formula": "K6H2I3Br", "space_group": "C2/m", "property": "orbital make-up of the electronic states", "method": {"name": "r²SCAN+rVV10, with Löwdin's projections of the states", "program": "our DFT code", "known_error": "In our tests on 61 crystals, our DFT code and VASP agreed within 0.05 eV on a centre and 1 point on a share nine times in ten, but another choice of orbitals often changes a share by 10 to 60% of itself, and typically moves a centre by 0.1 eV, or by 0.3 for an early metal's d and 0.7 for a metal's p."}, "notes": ["Our DFT code projects the states on free atoms' orbitals, made orthogonal by Löwdin's method, and our own script averages over energy, so counts and shares are approximate.", "A shell's centre is the mean energy of the middle 80% of its filled states, over all its element's atoms, and its marks are the means around their 10% and 90% points. Its count includes its share of the bonds, so a formally empty shell has one too.", "Energies are from the valence-band top, and states are counted down to −12 eV, or −17 for K 3p, I 5p and Br 4p. A shell may have gaps between its marks, so its centre is a mean and needn't be a level. Weight in a distant band can pull a mark far out, and the centre too.", "The shares of the highest filled and the lowest empty state are means over any states that are degenerate with them. Those within 0.3 eV can differ, since a flatter band nearby can outweigh that state.", "These states are calculated without spin–orbit coupling, which would split Br 4p and I 5p.", "The remaining notes are on the crystal's structure and ground state.", "The gap in r²SCAN+rVV10 is typically 20 to 30% too narrow, by our tests."], "caution": "Some of these results are doubtful; see the notes after them.", "structure": {"cell": {"a": 8.002, "b": 13.816, "c": 8.079, "beta": 109.4}, "sites": [["K", "4i", 0.2167, 0, 0.2077], ["K", "8j", 0.2462, 0.3237, 0.2151], ["H", "4g", 0, 0.167, 0], ["I", "2c", 0, 0, 0.5], ["I", "4h", 0, 0.3402, 0.5], ["Br", "2b", 0, 0.5, 0]], "relaxed_in": "r²SCAN+rVV10", "starting_structure": "a calculated one from the Alexandria database"}, "values": {"filled_shells": {"K 3p": {"electrons_per_atom": 6.0, "centre_eV": -13.01, "lower_mark_eV": -13.1, "upper_mark_eV": -12.9}, "H 1s": {"electrons_per_atom": 1.6, "centre_eV": -0.13, "lower_mark_eV": -0.3, "upper_mark_eV": 0.0}, "I 5p": {"electrons_per_atom": 5.7, "centre_eV": -1.27, "lower_mark_eV": -1.8, "upper_mark_eV": -0.7}, "Br 4p": {"electrons_per_atom": 5.8, "centre_eV": -2.18, "lower_mark_eV": -2.3, "upper_mark_eV": -1.5}}, "shares_within_0.3_eV_of_the_valence_band_top_percent": {"H 1s": 77, "I 5p": 7, "Br 4p": 1, "the rest": 15}, "shares_within_0.3_eV_of_the_conduction_band_bottom_percent": {"I 5p": 3, "H 1s": 2, "the rest": 95}, "shares_of_the_highest_filled_state_percent": {"H 1s": 95, "the rest": 5}, "shares_of_the_lowest_empty_state_percent": {"I 5p": 3, "the rest": 97}}, "ground_state": {"method": "r²SCAN+rVV10", "program": "our DFT code", "energy_above_hull_meV_per_atom": 48, "magnetic_order": "none"}, "notes_on_the_results": {"notes": ["The highest energy at which K 3p holds most of the states is −12.83 eV, and the next band begins 1.45 eV above that.", "The rest of the states lies in shells that aren't named, such as most elements' outer s, or in no orbital, as between the atoms. At the conduction-band bottom it is so large that the named shells are a poor description. Most metals' empty p shells aren't projected on, so their neighbours' counts and shares take in part of that weight."]}, "run_times": {"this_property": ["Our DFT code, r²SCAN+rVV10 single point with density of states (12 atoms, 4×4×4 k-mesh, 648-point k-mesh for the density of states): 70 s on 16 vCPUs (Intel Xeon)."]}}